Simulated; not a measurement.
{"formula": "Sr2MnPtO6", "space_group": "I4/m", "property": "band gap", "method": {"name": "HSE06, without phonons or spin–orbit coupling", "program": "dft", "known_error": "In our tests on 44 magnetic insulators of 3d metals, HSE06 missed the measured gap, mostly an edge of absorption, by 0.7 eV on average, and was usually too wide."}, "notes": ["The least direct gap is taken within one spin.", "HSE06 with spin–orbit coupling isn't set up here for magnets.", "Spin–orbit coupling, which is left out, may change this gap.", "Coordinates of k are in the reciprocal axes of the conventional cell.", "The remaining notes are on the crystal's structure and ground state.", "r²SCAN+U can choose the wrong magnetic order, or give one to a crystal that really has none."], "caution": "Some of these results are doubtful; see the notes after them.", "structure": {"cell": {"a": 5.433, "c": 8.023}, "sites": [["Sr", "4d", 0, 0.5, 0.25], ["Mn", "2a", 0, 0, 0], ["Pt", "2b", 0, 0, 0.5], ["O", "4e", 0, 0, 0.2469], ["O", "8h", 0.1943, 0.2934, 0]], "relaxed_in": "r²SCAN+U (U = 1.7 eV on Mn)", "starting_structure": "a calculated one from the Alexandria database"}, "values": {"band_gap_eV": 0.18, "gap_type": "between opposite spins", "valence_top_at": "zone-boundary point k = (0, 0, 1)", "conduction_bottom_at": "Γ", "least_direct_gap_eV": 0.75, "least_direct_gap_at": "Γ", "band_gap_with_spin_orbit_eV": null, "sizes_of_the_largest_moments_within_atomic_spheres_μB": {"Mn": 2.69}}, "ground_state": {"method": "r²SCAN+U", "program": "dft", "energy_above_hull_meV_per_atom": 68, "band_gap_eV": 0.0, "band_gap_with_spin_orbit_eV": 0.0, "magnetic_order": "ferromagnetic", "kind_of_order_is_decided_in_this_method": false}, "notes_on_the_results": {"notes": ["The valence top is in the minority spin, and the conduction bottom in the other.", "HSE06's run for the gap ends with other moments than the ground state's: the net moment per formula unit goes from 3.39 to 3.00 μB.", "HSE06 can hold up moments and open a false gap in a compound of a 4d or 5d metal that is really a metal, as many ruthenates and molybdates are.", "The remaining notes are on the crystal's structure and ground state.", "The magnetic order is undecided, since the lowest states are too close to rank with confidence.", "The crystal comes out as a metal with its U, which suits insulators: a U favours moments, and an order of charges or orbitals that would open a gap can be missed."]}, "run_times": {"this_property": ["HSE06 single point with band energies, 3 runs (10 atoms, 5×5×5 k-mesh, spin-polarised): from 27 s (bands at 3 k-points) to 63 s (bands at 8 k-points) on 16 vCPUs, summing to 2.0 min.", "PBEsol+U single point, 2 runs (10 atoms, 3×3×3 k-mesh, spin-polarised): 7 to 14 s each on 4 vCPUs (Intel Xeon).", "PBEsol+U search for the lowest filling of the orbitals (10 atoms, 3×3×3 k-mesh, spin-polarised, light settings): 6 s on 4 vCPUs (Intel Xeon).", "Together these used 34 vCPU-minutes."]}}